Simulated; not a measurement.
{"formula": "PtS6Cl2", "space_group": "P-1", "property": "orbital make-up of the electronic states", "method": {"name": "r²SCAN+rVV10, with Löwdin's projections of the states", "program": "our DFT code", "known_error": "In our tests on 61 crystals, our DFT code and VASP agreed within 0.05 eV on a centre and 1 point on a share nine times in ten, but another choice of orbitals often changes a share by 10 to 60% of itself, and typically moves a centre by 0.1 eV, or by 0.3 for an early metal's d and 0.7 for a metal's p."}, "notes": ["Our DFT code projects the states on free atoms' orbitals, made orthogonal by Löwdin's method, and our own script averages over energy, so counts and shares are approximate.", "A shell's centre is the mean energy of the middle 80% of its filled states, over all its element's atoms, and its marks are the means around their 10% and 90% points. Its count includes its share of the bonds, so a formally empty shell has one too.", "Energies are from the valence-band top, and states are counted down to −12 eV, or −17 for S 3p and Cl 3p. A shell may have gaps between its marks, so its centre is a mean and needn't be a level. Weight in a distant band can pull a mark far out, and the centre too.", "The shares of the highest filled and the lowest empty state are means over any states that are degenerate with them. Those within 0.3 eV can differ, since a flatter band nearby can outweigh that state.", "The rest of the states lies in shells that aren't named, such as most elements' outer s, or in no orbital, as between the atoms. Most metals' empty p shells aren't projected on, so their neighbours' counts and shares take in part of that weight.", "These states are calculated without spin–orbit coupling, which would split Pt 5d.", "The remaining notes are on the crystal's structure and ground state.", "In our tests on compounds of Rh, Ir, Pd, Pt or Au with oxygen or a halogen, the gap in r²SCAN+rVV10 was typically 30 to 50% narrower than HSE06's, which may itself be too wide."], "structure": {"cell": {"a": 4.236, "b": 7.148, "c": 7.589, "alpha": 64.69, "beta": 83.53, "gamma": 82.63}, "sites": [["Pt", "1a", 0, 0, 0], ["S", "2i", 0.0447, 0.515, 0.7426], ["S", "2i", 0.1478, 0.2356, 0.4857], ["S", "2i", 0.1495, 0.732, 0.2828], ["Cl", "2i", 0.3712, 0.8418, 0.8469]], "relaxed_in": "r²SCAN+rVV10", "starting_structure": "a calculated one from the Open Quantum Materials Database"}, "values": {"filled_shells": {"Pt 5d": {"electrons_per_atom": 8.6, "centre_eV": -2.52, "lower_mark_eV": -5.7, "upper_mark_eV": -0.6}, "S 3p": {"electrons_per_atom": 4.0, "centre_eV": null, "lower_mark_eV": null, "upper_mark_eV": -1.0}, "Cl 3p": {"electrons_per_atom": 5.4, "centre_eV": -2.7, "lower_mark_eV": -5.2, "upper_mark_eV": -0.7}}, "shares_within_0.3_eV_of_the_valence_band_top_percent": {"S 3p": 51, "Pt 5d": 25, "Cl 3p": 20, "the rest": 5}, "shares_within_0.3_eV_of_the_conduction_band_bottom_percent": {"S 3p": 55, "Pt 5d": 18, "Cl 3p": 10, "the rest": 17}, "shares_of_the_highest_filled_state_percent": {"S 3p": 67, "Pt 5d": 16, "Cl 3p": 12, "the rest": 5}, "shares_of_the_lowest_empty_state_percent": {"S 3p": 56, "Pt 5d": 17, "Cl 3p": 11, "the rest": 16}}, "ground_state": {"method": "r²SCAN+rVV10", "program": "our DFT code", "energy_above_hull_meV_per_atom": 63, "magnetic_order": "none"}, "notes_on_the_results": {"notes": ["Part of S 3p lies far down, among the s bands, which pull its lower mark down to −9.2 eV, and can pull its centre too, which comes out at −4.14 eV, so neither is given as a value."]}, "run_times": {"this_property": ["Our DFT code, r²SCAN+rVV10 single point with density of states (9 atoms, 96 k-points, 936-point k-mesh for the density of states): 32 s on 16 vCPUs (Intel Xeon)."]}}